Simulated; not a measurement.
{"formula": "BaSr5Mg6", "space_group": "Cmmm", "property": "plasma frequency and Fermi velocity", "method": {"name": "r²SCAN", "program": "The DFT code and BoltzTraP2 26.3.1", "known_error": "In our tests on 28 metals, its plasma frequencies missed the measured ones by 13% in the median and were mostly too high, most of all in the magnets Fe and FeSn, at 1.7 and 2.6 times the measured."}, "notes": ["BoltzTraP2 interpolated the bands from 4048 irreducible k-points. The sums over the Fermi surface are at 300 K, without spin–orbit coupling. The plasma frequency is Drude's, unscreened. All electrons are taken to have one mean free path λ, which isn't calculated. Correlations that make electrons heavier are left out."], "structure": {"cell": {"a": 5.98, "b": 17.928, "c": 8.449}, "sites": [["Ba", "2a", 0, 0, 0], ["Sr", "2d", 0, 0, 0.5], ["Sr", "4i", 0, 0.3332, 0], ["Sr", "4j", 0, 0.3351, 0.5], ["Mg", "4l", 0, 0.5, 0.256], ["Mg", "8n", 0, 0.1698, 0.2555]], "relaxed_in": "r²SCAN", "starting_structure": "a calculated one from the Alexandria database"}, "values": {"plasma_frequency_eV": 3.42, "rms_fermi_velocity_1e5_m_per_s": 4.32, "resistivity_times_mean_free_path_1e-16_ohm_m2": 20.4, "lowest_plasma_frequency_eV": 3.12, "highest_plasma_frequency_eV": 3.7, "resistivity_times_mean_free_path_along_best_axis_1e-16_ohm_m2": 18.7, "resistivity_times_mean_free_path_along_worst_axis_1e-16_ohm_m2": 22.7}, "ground_state": {"method": "r²SCAN", "program": "dft", "energy_above_hull_meV_per_atom": 42, "magnetic_order": "none"}, "notes_on_the_results": {"notes": ["The plasma frequency is 3.70 eV along c, 3.43 along b and 3.12 along a, with a root mean square of 3.42. On their own k-mesh, these sums have 0.91 states per eV and atom at the Fermi level.", "The resistivity times λ is 18.7 × 10⁻¹⁶ Ω m² along c, 20.3 along b and 22.7 along a, with a harmonic mean of 20.4."]}, "run_times": {"this_property": ["r²SCAN single point with band energies, 12 runs (12 atoms, 120 k-points): from 12 s (bands at 37 k-points) to 98 s (bands at 2,024 k-points) on 16 vCPUs (AMD EPYC), summing to 7.6 min.", "BoltzTraP2, band interpolation and Boltzmann transport, 5 runs (12 atoms, 10 bands): from 3 s (220 irreducible k-points) to 18 s (1,463 irreducible k-points) on 4 vCPUs (AMD EPYC), summing to 37 s.", "BoltzTraP2, band interpolation and Boltzmann transport (12 atoms, 10 bands, 4,048 irreducible k-points): 68 s on 32 vCPUs (AMD EPYC).", "Together these used 2.7 vCPU-hours."]}}